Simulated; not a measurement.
{"formula": "C18H42O2OsP2", "space_group": "P-1", "property": "relaxed structure and formation energy", "method": {"name": "r²SCAN+rVV10", "program": "dft", "known_error": "On molecular and organic crystals with hydrogen in our tests, none with a Hubbard U, it put 14 formation energies 0.1 eV per atom below their measured enthalpies, and made volumes 5% too small, on average. Its competing phases and elements may have used any of our builds. Put on one zero, their energies agreed within 0.13 meV per atom in nine of ten, but about one magnetic run in fifty ended in another state."}, "notes": ["The values with spin–orbit coupling rest on a further run, with no atom moved. All the others leave it out.", "The hull is built from a list of measured and predicted phases of these elements, in the same method. Most of those were relaxed by a learned potential and then loosely by DFT, which in a few left the potential's cell as it was.", "In our tests the cohesive energies of 22 transition metals missed by 0.4 eV per atom on average, and a compound carries its elements' errors in proportion.", "The formation energy leaves out zero-point energy, which matters with so much hydrogen.", "The cohesive energy is relative to free atoms, and not to free molecules.", "An organic compound can lie far above the hull and still keep, since its bonds change only over high barriers.", "The groups are judged by their atoms' distances, and leave out bonds to metals.", "A label such as H1 counts that element's sites, in the structure's order.", "Our list of phases has no other structure of this formula, so none was compared.", "In a crystal of molecules, the gap in r²SCAN+rVV10 was typically 35 to 45% narrower than by G₀W₀ in our tests.", "With spin–orbit coupling a gap in r²SCAN+rVV10 is usually too narrow, so it needn't be nearer the real one than the gap without."], "structure": {"cell": {"a": 7.666, "b": 7.69, "c": 9.132, "alpha": 98.45, "beta": 91.36, "gamma": 100.7}, "sites": [["Os", "1a", 0, 0, 0], ["H", "2i", 0.0623, 0.4363, 0.4006], ["H", "2i", 0.0748, 0.7451, 0.4492], ["H", "2i", 0.0965, 0.0155, 0.641], ["H", "2i", 0.1337, 0.5781, 0.1802], ["H", "2i", 0.1219, 0.5758, 0.9292], ["H", "2i", 0.1572, 0.4351, 0.666], ["H", "2i", 0.1734, 0.1655, 0.4485], ["H", "2i", 0.2428, 0.4026, 0.1054], ["H", "2i", 0.267, 0.8995, 0.426], ["H", "2i", 0.2806, 0.1579, 0.2791], ["H", "2i", 0.2846, 0.712, 0.5108], ["H", "2i", 0.319, 0.407, 0.7948], ["H", "2i", 0.3354, 0.5549, 0.2645], ["H", "2i", 0.354, 0.3371, 0.4266], ["H", "2i", 0.3374, 0.8421, 0.0477], ["H", "2i", 0.374, 0.5678, 0.6754], ["H", "2i", 0.3602, 0.1083, 0.8231], ["H", "2i", 0.4106, 0.1371, 0.6386], ["H", "2i", 0.435, 0.6496, 0.0117], ["H", "2i", 0.4693, 0.956, 0.7131], ["H", "2i", 0.4798, 0.8178, 0.8992], ["C", "2i", 0.1128, 0.3558, 0.3079], ["C", "2i", 0.1882, 0.9235, 0.6524], ["C", "2i", 0.2105, 0.4803, 0.2081], ["C", "2i", 0.216, 0.6465, 0.8592], ["C", "2i", 0.2034, 0.8129, 0.5019], ["C", "2i", 0.2369, 0.2471, 0.3694], ["C", "2i", 0.2687, 0.5069, 0.7409], ["C", "2i", 0.3675, 0.038, 0.7113], ["C", "2i", 0.3762, 0.7463, 0.9601], ["P", "2i", 0.0803, 0.798, 0.7945], ["O", "2i", 0.0063, 0.1658, 0.8879]], "relaxed_in": "r²SCAN+rVV10", "before_relaxation": {"source": "a measured one from the Crystallography Open Database", "space_group": "P-1", "cell": {"a": 7.78, "b": 7.803, "c": 9.299, "alpha": 99.12, "beta": 90.77, "gamma": 100.42}, "sites": [["Os", "1a", 0, 0, 0], ["H", "2i", 0.0641, 0.4226, 0.3887], ["H", "2i", 0.098, 0.7475, 0.4718], ["H", "2i", 0.1129, 0.0065, 0.6393], ["H", "2i", 0.1315, 0.5518, 0.1825], ["H", "2i", 0.1347, 0.5822, 0.9242], ["H", "2i", 0.1564, 0.4468, 0.6824], ["H", "2i", 0.1674, 0.1721, 0.4334], ["H", "2i", 0.2343, 0.3992, 0.1163], ["H", "2i", 0.262, 0.893, 0.4441], ["H", "2i", 0.2628, 0.157, 0.2817], ["H", "2i", 0.2909, 0.7319, 0.5231], ["H", "2i", 0.3096, 0.4217, 0.7893], ["H", "2i", 0.3136, 0.5377, 0.2576], ["H", "2i", 0.3333, 0.3179, 0.4101], ["H", "2i", 0.3387, 0.8367, 0.0293], ["H", "2i", 0.3482, 0.5626, 0.6806], ["H", "2i", 0.3494, 0.0996, 0.8173], ["H", "2i", 0.401, 0.1272, 0.6554], ["H", "2i", 0.4226, 0.6621, 0.0035], ["H", "2i", 0.4532, 0.9657, 0.7219], ["H", "2i", 0.4616, 0.8032, 0.895], ["C", "2i", 0.1075, 0.3483, 0.3042], ["C", "2i", 0.1908, 0.9232, 0.6588], ["C", "2i", 0.2055, 0.4702, 0.2063], ["C", "2i", 0.2119, 0.6485, 0.8584], ["C", "2i", 0.2124, 0.8142, 0.5113], ["C", "2i", 0.2286, 0.239, 0.3626], ["C", "2i", 0.2608, 0.5074, 0.7424], ["C", "2i", 0.3641, 0.0393, 0.7187], ["C", "2i", 0.3734, 0.7466, 0.9554], ["P", "2i", 0.0821, 0.8007, 0.7972], ["O", "2i", 0.0006, 0.1592, 0.8879]]}}, "values": {"formation_energy_eV_per_atom": -0.207, "energy_above_hull_meV_per_atom": 116, "cohesive_energy_eV_per_atom": 4.18, "band_gap_eV": 2.44, "gap_is_direct": false, "least_direct_gap_eV": 2.45, "density_g_per_cm3": 1.72, "volume_Å3_per_atom": 8.04, "magnetic_order": "none", "formation_energy_with_spin_orbit_eV_per_atom": -0.206, "band_gap_with_spin_orbit_eV": 2.28, "least_direct_gap_with_spin_orbit_eV": 2.28, "covalent_groups_of_non_metals_per_formula_unit": {"C9H21P": 2}, "dimensions_of_bonding": 0, "is_polar": false, "nearest_neighbours_Å": {"H–C": 1.09, "Os–O": 1.74, "C–P": 1.85}, "neighbours": {"Os": "2 O at 1.74 Å (180° apart) and 2 P at 2.42 Å [OsO₂P₂ square]", "H1, H2, H3, H4, H5, H6, H7, H8, H9, H10, H11, H12, H13, H14, H15, H16, H17, H18, H19, H20 and H21": "1 C at 1.09 to 1.10 Å", "C1, C2 and C4": "1 H at 1.10 Å, 2 C at 1.53 Å (C–C–C 111°) and 1 P at 1.85 Å", "C3, C5, C6, C7, C8 and C9": "3 H at 1.09 Å and 1 C at 1.53 Å", "P": "3 C at 1.85 Å and 1 Os at 2.42 Å", "O": "1 Os at 1.74 Å"}, "lowest_mixture_of_other_formulas": [{"formula": "CH4", "space_group": "I-43m", "share_of_atoms": 0.779, "formation_energy_eV_per_atom": -0.258, "structure_is_from": "the Materials Project"}, {"formula": "C", "share_of_atoms": 0.121}, {"formula": "H3PO4", "space_group": "P2_1/c", "share_of_atoms": 0.061, "formation_energy_eV_per_atom": -1.641, "structure_is_from": "the Materials Project"}, {"formula": "OsP2", "space_group": "Pnnm", "share_of_atoms": 0.035, "formation_energy_eV_per_atom": -0.609, "structure_is_from": "the Materials Project"}, {"formula": "Os", "share_of_atoms": 0.004}], "energy_above_that_mixture_meV_per_atom": 116}, "measured": ["Measured at 100 K: a = 7.780 Å, b = 7.803 Å, c = 9.299 Å, α = 99.12°, β = 90.77° and γ = 100.42° (Journal of the American Chemical Society, 2003; COD 4114323). The relaxed volume is 4.6% smaller. In the measured cell, the relaxed fractional coordinates put every atom but H within 0.11 Å of its measured place, and every H within 0.28 Å. A measured place of H is often rough, above all where it was found with X-rays, which hardly see H and put it too near the atom that it is bonded to."], "notes_on_the_results": {"notes": ["DFT reaches this structure both by itself and after a learned potential has taken the relaxation's first steps. No distortion of lower symmetry was looked for, except any that an order of spins or orbitals brings, so the crystal may be unstable against one.", "The strongest bonds, judged by their lengths, form separate OsH₄₂C₁₈P₂O₂ groups, and the shortest contact between those is H–H at 2.18 Å. Between atoms other than H it is C–C at 3.39 Å.", "The formation energy is relative to hcp Os, H₂ molecules, graphite, black P (measured enthalpies usually start from red P or else from white P, which lies higher) and O₂ molecules.", "No moments survive from a start with parallel spins.", "The band gap is indirect, from the zone-boundary point k = (0.5, 0, −0.5) to the zone-boundary point k = (0.5, −0.5, 0). The least direct gap lies at the zone-boundary point k = (0.5, −0.5, 0). Here k is in the reciprocal axes of the conventional cell."]}, "run_times": {"relaxation_and_ground_state": ["The learned potential PET-MAD, first guess at the structure, which DFT may not use (65 atoms): 59 s on 4 vCPUs (AMD EPYC).", "r²SCAN+rVV10 single point, 3 runs (65 atoms): from 7 s (12 k-points) to 12 s (18 k-points, spin-polarised) on 16 vCPUs (AMD EPYC), summing to 30 s.", "r²SCAN+rVV10 relaxation, 4 runs (65 atoms): from 10 s (3×3×3 k-mesh, 2 steps) to 28 s (18 k-points, 10 steps) on 16 vCPUs (AMD EPYC), summing to 75 s.", "r²SCAN+rVV10 single point with band energies, 2 runs (65 atoms, 3×3×3 k-mesh): 15 s (bands at 53 k-points) and 25 s (bands at 108 k-points) on 16 vCPUs (AMD EPYC).", "r²SCAN+rVV10+SOC single point with band energies, 2 runs (65 atoms, 12 k-points): 19 s (bands at 12 k-points) and 27 s (with a search for the band edges over many further k-points) on 16 vCPUs (AMD EPYC).", "Together these used 55 vCPU-minutes."]}}